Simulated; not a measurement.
{"formula": "La3Pd7P4", "space_group": "C2/m", "property": "Bader charges", "method": {"name": "r²SCAN, with Bader's analysis of the density", "program": "our DFT code", "known_error": "In our tests on over 100 crystals, our DFT code's and VASP's mean charges of an element differed by 0.01 e in the median, and by about 0.3 e at most, in perchlorates, where our DFT code's match a calculation with all the electrons."}, "notes": ["Sites are numbered by element in the order of the structure's list, and are given only where an element's atoms differ by 0.05 e or more.", "A Bader charge is not an oxidation state: in a salt it's usually smaller, and in an alloy it also counts how the atoms share the space.", "Our own script averages the atoms' charges, and gives any maximum of the density on a bond between two like atoms of a non-metal or metalloid to those atoms.", "Electrons between the atoms, as in an electride, count as an atom's unless the density has a maximum there."], "caution": "The crystal's structure or ground state is in some doubt; see the notes after the results.", "values": {"mean_charges_e": {"La": 1.66, "Pd": -0.32, "P": -0.69}, "charges_of_unlike_sites_e": {"Pd1": -0.34, "Pd2": -0.43, "Pd3": -0.24, "Pd4": -0.28, "P1": -0.51, "P2": -0.87}, "mean_basin_volumes_Å3": {"La": 20.0, "Pd": 18.0, "P": 18.5}}, "structure": {"cell": {"a": 15.814, "b": 4.135, "c": 9.276, "beta": 120.84}, "sites": [["La", "2a", 0, 0, 0], ["La", "4i", 0.3136, 0, 0.3604], ["Pd", "2c", 0, 0, 0.5], ["Pd", "4i", 0.1108, 0, 0.3496], ["Pd", "4i", 0.2934, 0, 0.9453], ["Pd", "4i", 0.5228, 0, 0.7437], ["P", "4i", 0.1167, 0, 0.8091], ["P", "4i", 0.3482, 0, 0.7349]], "relaxed_in": "r²SCAN", "starting_structure": "a calculated one from the Alexandria database"}, "ground_state": {"method": "r²SCAN", "program": "our DFT code", "energy_above_hull_meV_per_atom": 60, "magnetic_order": "none"}, "notes_on_the_results": {"notes": ["The remaining notes are on the crystal's structure and ground state.", "The crystal's relaxation moved far from the starting structure."]}, "run_times": {"this_property": ["Our DFT code, r²SCAN single point with Bader charges (14 atoms, 400 k-points): 43 s on 16 vCPUs (Intel Xeon)."]}}